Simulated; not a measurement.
{"formula": "TmAs", "space_group": "Fm-3m", "property": "Bader charges", "method": {"name": "r²SCAN, with Bader's analysis of the density", "program": "our DFT code", "known_error": "In our tests on ten compounds of lanthanides with 4f in the core, our DFT code's charge on the lanthanide was 0.03 to 0.08 e higher than VASP's, and no other element's differed by more."}, "notes": ["A Bader charge is not an oxidation state: in a salt it's usually smaller, and in an alloy it also counts how the atoms share the space.", "Our own script averages the atoms' charges, and gives any maximum of the density on a bond between two like atoms of a non-metal or metalloid to those atoms.", "Electrons between the atoms, as in an electride, count as an atom's unless the density has a maximum there.", "The remaining notes are on the crystal's structure and ground state.", "Tm is calculated as trivalent, with its 4f electrons held in the core, so their moment and levels are left out. Its PAW file is pslibrary's, regenerated with an added f projector that was set by agreement with VASP."], "values": {"mean_charges_e": {"Tm": 1.77, "As": -1.77}, "mean_basin_volumes_Å3": {"Tm": 15.4, "As": 31.3}}, "structure": {"cell": {"a": 5.719}, "sites": [["Tm", "4a", 0, 0, 0], ["As", "4b", 0.5, 0.5, 0.5]], "relaxed_in": "r²SCAN", "starting_structure": "a measured one from the Crystallography Open Database"}, "ground_state": {"method": "r²SCAN", "program": "our DFT code", "energy_above_hull_meV_per_atom": 0, "magnetic_order_without_4f_moments": "none"}, "run_times": {"this_property": ["Our DFT code, r²SCAN single point with Bader charges (2 atoms, 17×17×17 k-mesh): 5 s on 4 vCPUs (AMD EPYC)."]}}